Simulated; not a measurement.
{"material": "amorphous Hf₀.₆Al₀.₄O₁.₈ on InP", "family": "amorphous insulators on silicon, germanium and other cubic channels", "design": {"channel": "InP", "host": "Hf", "guest": "Al", "share": 0.4, "nitrogen": 0}, "what": "one cell of amorphous Hf₀.₆Al₀.₄O₁.₈", "formula": "Al16Hf24O72", "method": "Quenched from the melt with the learned potential PET-MAD, which also gave the vibrations, and relaxed with its cell in r²SCAN (our DFT code). The gap with vibrations is from one snapshot, so its difference from the gap at rest is noisy. A gap is at Γ. It passes over one filled level for every 20 anions, and up to as many empty ones that are spread over fewer than ten atoms. The optical permittivity is from r²SCAN in VASP.", "check_against_measurements": {"summary": "This method failed its check, against internal photoemission from one group on 12 channels and photoemission from seven groups on silicon. Between channels, a change in the insulator's conduction edge over the channel's valence edge was 0.68 eV off (root mean square), where 0.5 was allowed and predicting no change gives 0.70. A change of insulator was 0.69 eV off for electrons, against 0.64, and 0.87 for holes, against 0.92. Without silica, both were about twice as far off as predicting no change. Against internal photoemission, the conduction edges of insulators other than silica lay 0.5 eV too low on silicon, on average, and 0.5 eV too high on germanium. Barriers for holes were 0.7 eV too high on average, and Al₂O₃'s and HfO₂'s on silicon 0.9 to 2.3 eV too high. Nine of the alloy channels weren't compared, SiGe among them. The channel's gap, which the barrier for electrons subtracts, is unchecked, as are the density, the permittivity and the bonds.", "properties": {}}, "caveats": ["By our own rule, a cell is partly crystallised if its cations' strongest Bragg peak is over half a perfect crystal's. Glassy ones have 0.15 to 0.4 of it, and some lie between.", "The hybrid's gaps of these glasses can miss those of real films by about 2 eV either way. Silica's is 9.9 eV against a measured 8.9 (Afanas'ev and Stesmans, 2000)."], "quench_ps": 13.8, "partly_crystallised": false, "density_g_cm3": 6.816, "optical_permittivity_zz": 3.524, "gap_ev": {"r2scan": 4.64, "hse06": 5.748, "dielectric_dependent_pbe0": 6.827, "dielectric_dependent_pbe0_with_vibrations": 6.62}, "cations": {"Al": {"anions_around": 4.375, "median_bond_angstrom": 1.799}, "Hf": {"anions_around": 6.375, "median_bond_angstrom": 2.113}}, "largest_force_left_ev_angstrom": 0.039, "structure_from_learned_potential": {"lattice_angstrom": [[11.281, 0.0, 0.0], [0.0, 11.281, 0.0], [0.0, 0.0, 11.281]], "sites_fractional": [["O", 0.4282, 0.8471, 0.9732], ["O", 0.3412, 0.6477, 0.8232], ["O", 0.9436, 0.6629, 0.268], ["Hf", 0.5019, 0.3024, 0.313], ["O", 0.3583, 0.407, 0.2616], ["Hf", 0.1701, 0.597, 0.9798], ["Hf", 0.1663, 0.4454, 0.3045], ["O", 0.6357, 0.6431, 0.5725], ["Hf", 0.7495, 0.6644, 0.7341], ["O", 0.7579, 0.5316, 0.3584], ["O", 0.2168, 0.4842, 0.1178], ["O", 0.6598, 0.1193, 0.7907], ["O", 0.746, 0.4861, 0.7861], ["O", 0.2317, 0.2569, 0.9282], ["O", 0.7369, 0.7461, 0.1398], ["Hf", 0.4707, 0.5205, 0.8509], ["Al", 0.9405, 0.0538, 0.9343], ["Hf", 0.2946, 0.8362, 0.8579], ["O", 0.4695, 0.2527, 0.143], ["Hf", 0.0953, 0.3406, 0.84], ["O", 0.8871, 0.6419, 0.6307], ["Al", 0.7038, 0.8689, 0.2343], ["Al", 0.6778, 0.0505, 0.9325], ["Hf", 0.3751, 0.5774, 0.1843], ["O", 0.9446, 0.8243, 0.0712], ["O", 0.991, 0.4105, 0.2591], ["O", 0.6531, 0.9066, 0.8813], ["O", 0.5239, 0.6497, 0.1123], ["Al", 0.9849, 0.0644, 0.4399], ["O", 0.2119, 0.9145, 0.0054], ["O", 0.5274, 0.1097, 0.5982], ["O", 0.6906, 0.7901, 0.3642], ["Al", 0.2632, 0.8476, 0.1366], ["O", 0.099, 0.2658, 0.6658], ["O", 0.9881, 0.3509, 0.9915], ["O", 0.2029, 0.4706, 0.8687], ["Hf", 0.8651, 0.492, 0.9387], ["O", 0.8096, 0.1066, 0.9818], ["Al", 0.9749, 0.7893, 0.9153], ["O", 0.9991, 0.5984, 0.0255], ["O", 0.1368, 0.1024, 0.4813], ["Al", 0.9886, 0.1525, 0.6963], ["O", 0.5361, 0.8813, 0.535], ["O", 0.8039, 0.9882, 0.2327], ["O", 0.8982, 0.4003, 0.4997], ["Hf", 0.5824, 0.786, 0.0048], ["Hf", 0.0871, 0.7299, 0.361], ["Al", 0.4051, 0.0868, 0.4986], ["Al", 0.3962, 0.8394, 0.5967], ["O", 0.1725, 0.2791, 0.1922], ["O", 0.1326, 0.8425, 0.2242], ["O", 0.8543, 0.6851, 0.8785], ["Hf", 0.193, 0.08, 0.9476], ["O", 0.1866, 0.3596, 0.4475], ["Hf", 0.4981, 0.5608, 0.5068], ["Hf", 0.313, 0.3152, 0.0821], ["O", 0.22, 0.9972, 0.7883], ["O", 0.5841, 0.119, 0.032], ["O", 0.9805, 0.9185, 0.3733], ["O", 0.794, 0.544, 0.0963], ["O", 0.4346, 0.4809, 0.6686], ["O", 0.973, 0.4588, 0.7852], ["O", 0.1236, 0.7426, 0.881], ["O", 0.5909, 0.6515, 0.8641], ["Hf", 0.1538, 0.9423, 0.6056], ["Al", 0.8889, 0.6795, 0.122], ["O", 0.7428, 0.3458, 0.9602], ["O", 0.6395, 0.1752, 0.2748], ["O", 0.3817, 0.6833, 0.5581], ["O", 0.4269, 0.1359, 0.3504], ["O", 0.4996, 0.5911, 0.3312], ["Hf", 0.6634, 0.5846, 0.227], ["O", 0.3227, 0.1139, 0.0666], ["Al", 0.6601, 0.7904, 0.5122], ["O", 0.9807, 0.1241, 0.2817], ["Hf", 0.0001, 0.2638, 0.1541], ["O", 0.7215, 0.838, 0.6535], ["O", 0.0392, 0.0795, 0.0608], ["Hf", 0.999, 0.5137, 0.6089], ["O", 0.535, 0.3384, 0.8055], ["O", 0.5865, 0.9171, 0.144], ["O", 0.3364, 0.2129, 0.5763], ["O", 0.9859, 0.0262, 0.6091], ["Hf", 0.9866, 0.9519, 0.2002], ["O", 0.4149, 0.461, 0.0094], ["O", 0.2332, 0.6204, 0.3096], ["Al", 0.8112, 0.2794, 0.5427], ["O", 0.8377, 0.1537, 0.4486], ["Hf", 0.7125, 0.2995, 0.7879], ["O", 0.2527, 0.8001, 0.6816], ["O", 0.0304, 0.1516, 0.8471], ["O", 0.9556, 0.9275, 0.8539], ["O", 0.3185, 0.9614, 0.5311], ["O", 0.0422, 0.56, 0.4303], ["Hf", 0.4622, 0.056, 0.1716], ["Al", 0.9088, 0.5073, 0.3577], ["Hf", 0.4891, 0.2971, 0.6334], ["Al", 0.1881, 0.2393, 0.5368], ["O", 0.3644, 0.923, 0.2192], ["Al", 0.7965, 0.1369, 0.2927], ["O", 0.2823, 0.6997, 0.0834], ["O", 0.1115, 0.803, 0.5157], ["O", 0.8218, 0.2509, 0.1837], ["O", 0.6689, 0.3118, 0.6063], ["O", 0.8592, 0.2365, 0.6897], ["Hf", 0.5986, 0.966, 0.7008], ["Al", 0.2769, 0.6412, 0.6745], ["O", 0.1632, 0.551, 0.6406], ["O", 0.4966, 0.3807, 0.4728], ["Hf", 0.6642, 0.2666, 0.1013], ["O", 0.6119, 0.4091, 0.2039], ["O", 0.4465, 0.89, 0.7421]]}, "structure_after_r2scan": {"lattice_angstrom": [[11.559, 0.064, 0.261], [0.064, 11.053, -0.122], [0.261, -0.122, 11.196]], "sites_fractional": [["O", 0.4307, 0.8536, 0.976], ["O", 0.344, 0.6514, 0.8217], ["O", 0.9346, 0.6699, 0.2718], ["Hf", 0.5025, 0.3128, 0.3065], ["O", 0.3501, 0.4065, 0.2637], ["Hf", 0.1704, 0.5976, 0.9856], ["Hf", 0.1588, 0.4518, 0.3065], ["O", 0.6403, 0.6345, 0.5748], ["Hf", 0.7606, 0.663, 0.728], ["O", 0.7526, 0.5253, 0.3568], ["O", 0.2107, 0.4838, 0.1216], ["O", 0.6585, 0.1161, 0.7839], ["O", 0.7527, 0.4853, 0.7846], ["O", 0.2254, 0.2616, 0.9367], ["O", 0.7357, 0.7483, 0.1308], ["Hf", 0.466, 0.5209, 0.8549], ["Al", 0.9431, 0.0493, 0.9303], ["Hf", 0.3009, 0.8379, 0.86], ["O", 0.47, 0.2496, 0.1416], ["Hf", 0.0981, 0.3434, 0.8441], ["O", 0.8962, 0.6307, 0.6268], ["Al", 0.6991, 0.8691, 0.2329], ["Al", 0.6807, 0.0442, 0.9221], ["Hf", 0.3729, 0.5786, 0.1869], ["O", 0.9412, 0.828, 0.0701], ["O", 0.9886, 0.4162, 0.2597], ["O", 0.6514, 0.898, 0.8728], ["O", 0.5225, 0.6542, 0.1219], ["Al", 0.9877, 0.0633, 0.4434], ["O", 0.2146, 0.9176, 0.0089], ["O", 0.5213, 0.1071, 0.596], ["O", 0.6805, 0.7721, 0.3536], ["Al", 0.26, 0.849, 0.1385], ["O", 0.0949, 0.2747, 0.6638], ["O", 0.9896, 0.355, 0.9951], ["O", 0.2067, 0.4747, 0.8639], ["Hf", 0.8658, 0.4924, 0.9358], ["O", 0.8081, 0.0982, 0.971], ["Al", 0.9807, 0.7806, 0.9146], ["O", 0.9979, 0.6061, 0.0198], ["O", 0.1401, 0.1013, 0.4796], ["Al", 0.9849, 0.1625, 0.6966], ["O", 0.5388, 0.874, 0.5328], ["O", 0.8011, 0.9852, 0.2413], ["O", 0.8969, 0.4023, 0.4957], ["Hf", 0.5787, 0.7847, 0.006], ["Hf", 0.0776, 0.7398, 0.3646], ["Al", 0.405, 0.0898, 0.4946], ["Al", 0.3971, 0.8395, 0.595], ["O", 0.1699, 0.2763, 0.1982], ["O", 0.1261, 0.8427, 0.22], ["O", 0.8565, 0.6847, 0.8742], ["Hf", 0.1903, 0.0825, 0.9506], ["O", 0.1663, 0.3676, 0.4551], ["Hf", 0.5049, 0.5542, 0.5118], ["Hf", 0.3125, 0.311, 0.0888], ["O", 0.2262, 0.0039, 0.791], ["O", 0.5902, 0.1121, 0.031], ["O", 0.9757, 0.9136, 0.3769], ["O", 0.799, 0.543, 0.0998], ["O", 0.4344, 0.4787, 0.6721], ["O", 0.9805, 0.4614, 0.7862], ["O", 0.1318, 0.7427, 0.8849], ["O", 0.5874, 0.6444, 0.8701], ["Hf", 0.1582, 0.9485, 0.6117], ["Al", 0.887, 0.6814, 0.124], ["O", 0.7483, 0.3428, 0.9593], ["O", 0.6455, 0.1878, 0.2816], ["O", 0.3871, 0.6799, 0.5583], ["O", 0.4315, 0.1373, 0.3457], ["O", 0.4982, 0.5749, 0.335], ["Hf", 0.6633, 0.5887, 0.2288], ["O", 0.3233, 0.1161, 0.0616], ["Al", 0.6608, 0.78, 0.5072], ["O", 0.9851, 0.1228, 0.2854], ["Hf", 0.0025, 0.2662, 0.157], ["O", 0.725, 0.8365, 0.6404], ["O", 0.0327, 0.079, 0.0587], ["Hf", 0.0138, 0.4988, 0.6034], ["O", 0.534, 0.3402, 0.8104], ["O", 0.5817, 0.9168, 0.1526], ["O", 0.3336, 0.219, 0.574], ["O", 0.9884, 0.0316, 0.61], ["Hf", 0.9827, 0.9516, 0.2008], ["O", 0.4081, 0.4655, 0.0172], ["O", 0.2278, 0.6277, 0.3096], ["Al", 0.809, 0.2841, 0.543], ["O", 0.8373, 0.1526, 0.4517], ["Hf", 0.7083, 0.3022, 0.7891], ["O", 0.2551, 0.8026, 0.6825], ["O", 0.0289, 0.1543, 0.8447], ["O", 0.9697, 0.92, 0.8485], ["O", 0.3224, 0.9631, 0.5317], ["O", 0.0369, 0.5668, 0.4274], ["Hf", 0.4551, 0.0536, 0.1673], ["Al", 0.9022, 0.5142, 0.3617], ["Hf", 0.4901, 0.2922, 0.6372], ["Al", 0.1894, 0.2414, 0.5342], ["O", 0.3538, 0.9258, 0.223], ["Al", 0.7943, 0.1385, 0.2989], ["O", 0.286, 0.6997, 0.0812], ["O", 0.1165, 0.8115, 0.5173], ["O", 0.8294, 0.2395, 0.1789], ["O", 0.667, 0.3127, 0.6078], ["O", 0.857, 0.2444, 0.6888], ["Hf", 0.5966, 0.9616, 0.6951], ["Al", 0.2793, 0.6402, 0.6751], ["O", 0.1672, 0.5543, 0.6353], ["O", 0.5002, 0.3713, 0.4765], ["Hf", 0.6747, 0.2563, 0.1021], ["O", 0.6134, 0.4096, 0.1922], ["O", 0.4461, 0.8894, 0.7411]]}, "run_times": ["r²SCAN and HSE06 on the channel's crystal in our DFT code (8 atoms): 28 s on 16 vCPUs (AMD EPYC).", "melt, quench and vibrations of the glass with PET-MAD, 6 runs (112 atoms): 1,629 to 2,533 s each on 4 vCPUs (AMD EPYC).", "r²SCAN relaxation of the glass in our DFT code, 6 runs (112 atoms): 223 to 724 s each on 16 vCPUs (AMD EPYC, Intel Xeon).", "levels of the glass in our DFT code, once with HSE06 and twice with dielectric-dependent PBE0, 6 runs (112 atoms): 414 to 774 s each on 16 vCPUs (AMD EPYC, Intel Xeon).", "melt and quench of the insulator on the channel with PET-MAD, 10 runs (254 atoms): 1,169 to 1,698 s each on 16 vCPUs (AMD EPYC).", "r²SCAN relaxation of the stack in our DFT code, 10 runs (254 atoms): 246 to 497 s each on 16 vCPUs (AMD EPYC, Intel Xeon)."]}